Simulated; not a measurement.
{"formula": "Ni2AuAl", "space_group": "Pmmn", "property": "Mössbauer parameters", "of": {"nucleus": "197Au"}, "method": {"name": "r²SCAN", "program": "dft", "known_error": "Those of linear gold(I) were 11 to 38% too small, and those of square-planar gold(III) up to 1.9 mm/s off, most of all where the measured one is near zero."}, "notes": ["Spin–orbit coupling is left out, which can move the gradients at and beside Au. In our tests it moved some heavy elements' by next to nothing, and Bi's in Bi₂Se₃ by over half.", "The line was fitted to shifts from −1.47 to +2.45 mm/s, so one outside that range may be further off."], "structure": {"origin_choice": 2, "cell": {"a": 4.233, "b": 5.354, "c": 4.519}, "sites": [["Ni", "4e", 0.25, 0.5025, 0.1682], ["Au", "2a", 0.25, 0.25, 0.6731], ["Al", "2b", 0.25, 0.75, 0.697]], "relaxed_in": "r²SCAN", "starting_structure": "a calculated one from the Alexandria database"}, "values": {"sites": {"Au": {"isomer_shift_mm_per_s": null, "quadrupole_splitting_mm_per_s": 0.62, "Vzz_1e21_V_per_m2": 5.65, "asymmetry": 0.51, "Vzz_axis": "along b (towards a neighbouring Al)"}}}, "ground_state": {"method": "r²SCAN", "program": "dft", "energy_above_hull_meV_per_atom": 72, "magnetic_order": "none"}, "notes_on_the_results": {"notes": ["The parameters are for atoms at rest. Velocities are for the γ ray of 77.3 keV. The splitting has the sign of eQVzz, for the ground level's tabulated quadrupole moment Q of +547 mb (Stone, IAEA, INDC(NDS)-0833, 2021).", "At Au the isomer shift comes out as +3.32 mm/s.", "By Löwdin's projections in the DFT code, Au's d orbitals hold 9.59 electrons, and dxy + dx²−y² − (dxz + dyz)/2 − dz² is +0.01, with z along the axis of Vzz. These counts move charge from anions to cations, so they compare only between sites with like neighbours, and to about 0.03 electron. A positive imbalance makes Vzz more positive, but uneven p orbitals, which aren't counted, often outweigh it.", "The isomer shift is against a source in Pt, from the density at the nucleus by a straight line that is fitted to the measured shifts of 12 sites. It misses those by nearly a fifth of their range, so the shift isn't given as a value."]}, "run_times": {"this_property": ["r²SCAN single point with electric field gradients (8 atoms, 3,696 k-points): 48 s on 4 vCPUs (Intel Xeon).", "r²SCAN single point with electric field gradients on a coarser k-mesh as a check (8 atoms, 1,760 k-points): 46 s on 4 vCPUs (Intel Xeon).", "r²SCAN single point (8 atoms, 864 k-points): 51 s on 4 vCPUs (Intel Xeon).", "Together these used 9.7 vCPU-minutes."]}}